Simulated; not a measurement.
{"formula": "Y3PtO", "space_group": "Cmcm", "property": "plasma frequency and Fermi velocity", "method": {"name": "r²SCAN", "program": "The DFT code and BoltzTraP2 26.3.1", "known_error": "In our tests on 28 metals, its plasma frequencies missed the measured ones by 13% in the median and were mostly too high, most of all in the magnets Fe and FeSn, at 1.7 and 2.6 times the measured."}, "notes": ["BoltzTraP2 interpolated the bands from 460 irreducible k-points. The sums over the Fermi surface are at 300 K, without spin–orbit coupling. The plasma frequency is Drude's, unscreened. All electrons are taken to have one mean free path λ, which isn't calculated. Correlations that make electrons heavier are left out."], "values": {"plasma_frequency_eV": 2.47, "rms_fermi_velocity_1e5_m_per_s": 2.73, "resistivity_times_mean_free_path_1e-16_ohm_m2": 23.7, "lowest_plasma_frequency_eV": 1.44, "highest_plasma_frequency_eV": 3.26, "resistivity_times_mean_free_path_along_best_axis_1e-16_ohm_m2": 14.1, "resistivity_times_mean_free_path_along_worst_axis_1e-16_ohm_m2": 60.1}, "structure": {"cell": {"a": 3.665, "b": 12.1, "c": 9.333}, "sites": [["Y", "4c", 0, 0.0653, 0.25], ["Y", "8f", 0, 0.369, 0.0655], ["Pt", "4c", 0, 0.7489, 0.25], ["O", "4a", 0, 0, 0]], "relaxed_in": "r²SCAN", "starting_structure": "a calculated one from the Alexandria database"}, "ground_state": {"method": "r²SCAN", "program": "dft", "energy_above_hull_meV_per_atom": 63, "magnetic_order": "none"}, "notes_on_the_results": {"notes": ["The plasma frequency is 3.26 eV along a, 2.38 along c and 1.44 along b, with a root mean square of 2.47. On their own k-mesh, these sums have 0.65 states per eV and atom at the Fermi level.", "The resistivity times λ is 14.1 × 10⁻¹⁶ Ω m² along a, 25.7 along c and 60.1 along b, with a harmonic mean of 23.7."]}, "run_times": {"this_property": ["r²SCAN single point with band energies, 5 runs (10 atoms, 288 k-points): from 11 s (bands at 88 k-points) to 16 s (bands at 320 k-points) on 16 vCPUs (AMD EPYC), summing to 70 s.", "BoltzTraP2, band interpolation and Boltzmann transport, 3 runs (10 atoms, 7 bands): from 3 s (88 irreducible k-points) to 4 s (460 irreducible k-points) on 4 vCPUs (AMD EPYC), summing to 10 s.", "Together these used 19 vCPU-minutes."]}}